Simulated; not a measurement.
{"formula": "RbPSeS2", "space_group": "Immm", "property": "band gap", "method": {"name": "HSE06, without phonons or spin–orbit coupling, but for the values that name the coupling", "program": "dft", "known_error": "In our tests on 150 semiconductors to which it gave 1 to 4 eV, HSE06 missed the measured gap by 0.3 eV on average, and was up to about 1 eV too narrow in ionic ones."}, "notes": ["Coordinates of k are in the reciprocal axes of the conventional cell."], "values": {"band_gap_eV": 2.3, "gap_type": "indirect", "valence_top_at": "Γ", "conduction_bottom_at": "zone-boundary point k = (0, 0.5, 0.5)", "least_direct_gap_eV": 2.34, "least_direct_gap_at": "Γ", "band_gap_with_spin_orbit_eV": 2.3}, "structure": {"cell": {"a": 7.034, "b": 8.296, "c": 9.46}, "sites": [["Rb", "4g", 0, 0.2628, 0], ["P", "4i", 0, 0, 0.3344], ["Se", "4h", 0, 0.2039, 0.5], ["S", "8m", 0.2417, 0, 0.2273]], "relaxed_in": "r²SCAN+rVV10", "starting_structure": "a calculated one, made by putting other elements into a structure from the Materials Project or the Crystallography Open Database and relaxing it with the learned potential PET-OMat"}, "ground_state": {"method": "r²SCAN+rVV10", "program": "dft", "energy_above_hull_meV_per_atom": 7, "band_gap_eV": 1.61, "magnetic_order": "none"}, "notes_on_the_results": {"notes": ["Spin–orbit coupling doesn't change the gap in r²SCAN on this structure, and so is taken not to change HSE06's."]}, "run_times": {"this_property": ["HSE06 single point with band energies (10 atoms, 45 k-points, bands at 5 k-points): 19 s on 16 vCPUs (Intel Xeon).", "r²SCAN single point, 2 runs (10 atoms): 5 s (45 k-points) and 13 s (144 k-points) on 4 vCPUs (Intel Xeon).", "r²SCAN single point with band energies, 2 runs (10 atoms, 45 k-points): 18 s (bands at 9 k-points) and 20 s (bands at 51 k-points) on 4 vCPUs (Intel Xeon).", "r²SCAN+SOC single point with band energies (10 atoms, 45 k-points, with a search for the band edges over many further k-points): 22 s on 16 vCPUs (Intel Xeon).", "Together these used 15 vCPU-minutes.", "Of these, the runs added for a study of the band edges with spin–orbit coupling (methods run: r²SCAN, r²SCAN+SOC) used 9.6 vCPU-minutes.", "A calculation may also rest on runs that weren't added for it."]}}